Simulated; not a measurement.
{"formula": "PdAuF5", "space_group": "C2/c", "property": "phonon spectrum", "method": {"name": "harmonic phonons by finite displacements in r²SCAN", "program": "Our DFT code for the forces and phonopy 4.13 for the interpolation, with our own scripts for the force constants and sums", "known_error": "In our tests of r²SCAN, 11 of 136 crystals with a measured structure had an imaginary mode, and in 7 crystals whose lowest mode was at 20i to 73i cm⁻¹, VASP's lay within 9 cm⁻¹ of it."}, "notes": ["The force constants are from frozen waves at 6 distinct wavevectors, on a superlattice that is at least 11 Å across.", "The LO–TO splitting is from Born charges and ε∞ found by perturbation theory in our DFT code with PBEsol+U, on the crystal as relaxed in PBEsol+U, with a U of 2.5 eV on Au and 3.5 eV on Pd, so the longitudinal modes and the highest frequency are less sure than the rest.", "The optical frequencies at Γ are without the shift of the longitudinal modes.", "The zone's boundary is listed only where a wave doubles the cell.", "The dispersion's lines are in the reciprocal axes of the conventional cell, and run from Γ up to the wave that doubles the primitive cell. A point with * is interpolated, which is least sure for the lowest branches, and can make a real mode imaginary. At ζ = 0 the longitudinal modes have their shift for that direction.", "A negative frequency is an imaginary one.", "Wavevectors q are in the reciprocal axes of the conventional cell. After ≡ comes the shortest equivalent one.", "The values leave out spin–orbit coupling.", "The remaining notes are on the crystal's structure and ground state.", "The ground state's band edges weren't searched for again with spin–orbit coupling, so its gap with that may be too wide. The ground state's two gaps alone don't show whether spin–orbit coupling has inverted the bands.", "With spin–orbit coupling a gap in r²SCAN is usually too narrow, unless the bands are inverted, so it needn't be nearer the real one than the gap without.", "r²SCAN can choose the wrong magnetic order, or give one to a crystal that really has none."], "caution": "Some of these results are doubtful; see the notes after them.", "structure": {"cell": {"a": 6.106, "b": 9.678, "c": 7.62, "beta": 102.6}, "sites": [["Pd", "4a", 0, 0, 0], ["Au", "4e", 0, 0.3608, 0.25], ["F", "4e", 0, 0.925, 0.25], ["F", "8f", 0.0597, 0.1972, 0.4288], ["F", "8f", 0.1737, 0.4792, 0.9238]], "relaxed_in": "r²SCAN", "starting_structure": "a calculated one from the Alexandria database"}, "values": {"has_imaginary_modes": true, "most_imaginary_frequency_cm-1": -75, "most_imaginary_at": "Γ", "highest_frequency_cm-1": 539, "optical_frequencies_at_gamma_cm-1": [-75, 38, 59, 81, 82, 88, 98, 108, 115, 129, 145, 146, 149, 161, 176, 178, 184, 208, 221, 227, 229, 259, 266, 266, 287, 289, 299, 329, 335, 372, 383, 401, 444, 450, 459, 487, 493, 498, 511], "highest_longitudinal_frequency_at_gamma_cm-1": 539, "frequencies_at_zone_boundary_cm-1": {"q = (1/2, 1/2, 0)": [-64, 24, 38, 51, 56, 57, 69, 77, 94, 110, 111, 118, 134, 137, 145, 150, 158, 174, 182, 183, 202, 206, 233, 233, 248, 271, 278, 288, 297, 307, 311, 340, 372, 373, 398, 427, 452, 465, 493, 497, 512, 523], "q = (1, 0, 0) ≡ (0, 1, 0)": [-60, 25, 36, 42, 46, 59, 61, 74, 83, 117, 127, 131, 131, 132, 138, 164, 167, 174, 185, 186, 190, 205, 206, 220, 245, 254, 272, 290, 297, 312, 327, 330, 381, 384, 384, 453, 462, 469, 484, 493, 498, 508], "q = (1/2, 1/2, 1/2)": [24, 35, 37, 44, 53, 69, 75, 88, 97, 101, 104, 123, 144, 148, 149, 161, 162, 171, 186, 192, 209, 229, 243, 264, 272, 278, 281, 294, 297, 309, 321, 341, 369, 378, 414, 414, 449, 450, 495, 496, 516, 518], "q = (0, 0, 1/2)": [30, 30, 43, 43, 49, 49, 76, 76, 94, 94, 128, 128, 135, 135, 141, 141, 176, 176, 195, 195, 221, 221, 260, 260, 277, 277, 281, 281, 292, 292, 339, 339, 368, 368, 429, 429, 450, 450, 494, 494, 502, 502], "q = (1, 0, 1/2) ≡ (0, 1, 1/2)": [32, 32, 58, 58, 64, 64, 69, 69, 99, 99, 123, 123, 146, 146, 156, 156, 166, 166, 191, 191, 202, 202, 238, 238, 278, 278, 289, 289, 309, 309, 327, 327, 384, 384, 430, 430, 450, 450, 491, 491, 500, 500]}, "dispersion_cm-1": {"(ζ, 0, 0)": {"ζ = 0": [-75, 0, 0, 0, 38, 80, 81, 82, 88, 98, 108, 115, 137, 145, 146, 149, 161, 176, 178, 184, 208, 221, 227, 229, 259, 266, 267, 287, 289, 299, 329, 338, 372, 383, 401, 444, 450, 470, 487, 493, 511, 537], "ζ = 1/2*": [-61, 30, 35, 36, 55, 61, 63, 89, 96, 97, 116, 119, 130, 137, 142, 160, 161, 165, 178, 190, 201, 221, 225, 232, 253, 254, 283, 298, 298, 300, 314, 334, 368, 394, 394, 421, 436, 479, 493, 505, 506, 524], "ζ = 1": [-60, 25, 36, 42, 46, 59, 61, 74, 83, 117, 127, 131, 131, 132, 138, 164, 167, 174, 185, 186, 190, 205, 206, 220, 245, 254, 272, 290, 297, 312, 327, 330, 381, 384, 384, 453, 462, 469, 484, 493, 498, 508]}, "(0, ζ, 0)": {"ζ = 0": [-75, 0, 0, 0, 38, 59, 81, 82, 88, 98, 108, 115, 129, 145, 146, 149, 165, 176, 178, 184, 208, 221, 229, 229, 259, 266, 267, 287, 289, 299, 331, 335, 378, 383, 401, 444, 450, 459, 488, 493, 498, 528], "ζ = 1/2*": [-66, -9, 14, 37, 45, 58, 61, 84, 98, 100, 112, 117, 133, 138, 150, 158, 165, 168, 178, 184, 205, 217, 217, 231, 239, 260, 286, 288, 290, 305, 324, 326, 373, 399, 400, 434, 444, 480, 488, 493, 500, 512], "ζ = 1": [-60, 25, 36, 42, 46, 59, 61, 74, 83, 117, 127, 131, 131, 132, 138, 164, 167, 174, 185, 186, 190, 205, 206, 220, 245, 254, 272, 290, 297, 312, 327, 330, 381, 384, 384, 453, 462, 469, 484, 493, 498, 508]}, "(0, 0, ζ)": {"ζ = 0": [-75, 0, 0, 0, 38, 59, 81, 82, 89, 98, 108, 115, 129, 145, 146, 150, 161, 176, 178, 184, 209, 221, 227, 229, 259, 266, 267, 287, 289, 299, 329, 336, 372, 383, 401, 444, 450, 460, 487, 497, 511, 530], "ζ = 1/4*": [17, 18, 20, 39, 45, 59, 72, 79, 90, 100, 114, 121, 134, 142, 145, 147, 176, 179, 183, 205, 215, 220, 236, 244, 266, 267, 273, 282, 287, 301, 330, 336, 361, 383, 409, 437, 441, 474, 490, 490, 507, 518], "ζ = 1/2": [30, 30, 43, 43, 49, 49, 76, 76, 94, 94, 128, 128, 135, 135, 141, 141, 176, 176, 195, 195, 221, 221, 260, 260, 277, 277, 281, 281, 292, 292, 339, 339, 368, 368, 429, 429, 450, 450, 494, 494, 502, 502]}}, "density_of_states": {"bin_width_cm-1": 40, "percent_of_modes": [6, 10, 9, 11, 10, 8, 8, 9, 4, 5, 5, 5, 9, 1], "percent_imaginary": 1.3}, "mean_frequency_cm-1": null, "zero_point_energy_meV_per_atom": null, "vibrational_entropy_J_per_K_mol_atoms": null, "isochoric_heat_capacity_J_per_K_mol_atoms": null}, "ground_state": {"method": "r²SCAN", "program": "our DFT code", "energy_above_hull_meV_per_atom": 109, "magnetic_order": "antiferromagnetic"}, "notes_on_the_results": {"notes": ["There are imaginary modes at 3 of the 6 wavevectors that were calculated. The lowest calculated mode is 75i cm⁻¹ at Γ. It has 86% of its kinetic energy on F and 14% on Au, and moves the atoms mostly along c. F moves furthest. So the crystal would distort at 0 K, unless zero-point motion prevents it. Heat can make such a structure stable, which harmonic phonons can't show.", "The sums over the modes don't count as values, since they need every mode to be real. With every imaginary mode, which is 1.3% of all, taken as a real one of the same size, the sums over the zone give a mean frequency of 236 cm⁻¹, a zero-point energy of 43.8 meV per atom, and at 298 K an entropy of 30.3 and a heat capacity of 21.8 J/(K·mol of atoms). The lowest gap in the spectrum runs from 346 to 356 cm⁻¹.", "The forces are those of its calculated antiferromagnetic order at 0 K.", "The remaining notes are on the crystal's structure and ground state.", "Without a U, the gap in r²SCAN of a compound with moments on an open d shell can be several times too narrow."]}, "run_times": {"this_property": ["Our DFT code, r²SCAN single point, 107 runs (spin-polarised): from 32 s (28 atoms, 120 k-points) to 3.1 min (56 atoms, 60 k-points) on 16 vCPUs, summing to 2.6 h.", "Our DFT code, PBEsol+U single point, 2 runs (28 atoms, 24 k-points, spin-polarised): 15 to 22 s each on 4 vCPUs.", "Our DFT code, PBEsol+U single point, 2 runs (28 atoms, spin-polarised): 14 s (80 k-points) and 27 s (96 k-points) on 16 vCPUs.", "Our DFT code, PBEsol+U search for the lowest filling of the orbitals (28 atoms, 6 k-points, spin-polarised, light settings): 75 s on 4 vCPUs (Intel Xeon).", "Our DFT code, PBEsol+U relaxation (28 atoms, 40 k-points, spin-polarised, 8 steps): 24 s on 16 vCPUs (AMD EPYC).", "Our DFT code, PBEsol+U single point with band energies, 2 runs (28 atoms, 80 k-points, spin-polarised): 19 s (bands at 17 k-points) and 64 s (bands at 127 k-points) on 16 vCPUs (AMD EPYC).", "Our DFT code, PBEsol+U DFPT permittivity and Born charges with their ground state (28 atoms, 80 k-points, further k-points of its own for the field's response, spin-polarised): 4.4 min on 16 vCPUs (AMD EPYC).", "phonopy, phonon spectrum and thermal properties from given force constants (14 atoms): 4 s on 4 vCPUs (AMD EPYC).", "phonopy, phonon density of states from given force constants (14 atoms): 4 s on 4 vCPUs (Intel Xeon).", "phonopy, phonon dispersion from given force constants (14 atoms): 2 s on 4 vCPUs (Intel Xeon).", "Together these used 44 vCPU-hours."]}}